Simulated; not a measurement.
{"formula": "Gd2MoO6", "space_group": "C2/c", "property": "a calculation that gave no result", "of": {"calculation": "a core-hole calculation", "settings": {"element": "O", "functional": "hse06"}}, "method": {"name": "a core-hole calculation in HSE06, for the crystal as relaxed in r²SCAN", "program": "dft"}, "notes": ["The remaining notes are on the crystal's structure and ground state.", "The gap in r²SCAN is typically 20 to 30% too narrow, by our tests.", "r²SCAN can choose the wrong magnetic order, or give one to a crystal that really has none."], "caution": "The crystal's structure or ground state is in some doubt; see the notes after the results.", "structure": {"cell": {"a": 16.542, "b": 11.184, "c": 5.421, "beta": 108.26}, "sites": [["Gd", "4e", 0, 0.1096, 0.25], ["Gd", "4e", 0, 0.6349, 0.25], ["Gd", "8f", 0.1689, 0.1166, 0.881], ["Mo", "8f", 0.1544, 0.3588, 0.4396], ["O", "8f", 0.073, 0.2367, 0.5862], ["O", "8f", 0.0808, 0.4668, 0.4848], ["O", "8f", 0.092, 0.0175, 0.0796], ["O", "8f", 0.1063, 0.2795, 0.1385], ["O", "8f", 0.2276, 0.2971, 0.736], ["O", "8f", 0.2337, 0.4469, 0.3619]], "relaxed_in": "r²SCAN", "starting_structure": "a calculated one from the Materials Project"}, "ground_state": {"method": "r²SCAN", "program": "dft", "energy_above_hull_meV_per_atom": 0, "magnetic_order": "antiferromagnetic", "kind_of_order_is_decided_in_this_method": false}, "notes_on_the_results": {"notes": ["The electrons did not reach self-consistency.", "The remaining notes are on the crystal's structure and ground state.", "The magnetic order is undecided, since the lowest states are too close to rank with confidence."]}, "run_times": {"this_calculation": ["HSE06 single point (36 atoms, 12 k-points, spin-polarised): 1.8 min on 16 vCPUs (AMD EPYC).", "PBEsol+U DFPT permittivity and Born charges with their ground state (36 atoms, 45 k-points, further k-points of its own for the field's response, spin-polarised): 3.6 min on 16 vCPUs (AMD EPYC).", "pydefect, image-charge correction: 2 s on 4 vCPUs (AMD EPYC).", "HSE06 ΔSCF core-level binding energy from a ground state and a core-hole run, with its SCF unconverged (72 atoms, 6 k-points, spin-polarised): 13 min on 32 vCPUs (AMD EPYC).", "Together these used 8.2 vCPU-hours."]}}